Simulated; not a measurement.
{"formula": "GdMoO4Br", "space_group": "P-1", "property": "lattice thermal conductivity", "of": {"temperature_K": 600}, "method": {"name": "the phonons' Boltzmann equation with three-phonon, four-phonon and isotope scattering but none by spins, and wave-like tunnelling between branches, on forces from r²SCAN", "program": "The DFT code, phono3py 4.13 and FourPhonon 1.3, with our own scripts for the force constants", "known_error": "In our tests near 300 K, some in PBEsol, crystals that were too anharmonic for this method or had imaginary modes came out at 0.3 to 4 times the measured value."}, "notes": ["The crystal is taken as perfectly ordered, and any mixing of its elements on one kind of site, as in a solid solution, would usually lower the conductivity, and greatly if their masses differ widely.", "The forces are those of the ferrimagnetic state that was calculated, at 0 K. Heat that the spins carry is left out, and so is their scattering of phonons. That scattering would lower the lattice's part, above all where the spins are disordered. In our test at 300 K, MnF₂, MnO and MnTe, and NiO and Fe₂O₃ with a U, came out at 0.7 to 1.4 times their measured conductivities, but Cr₂O₃ at 3.4 times.", "An element's sites are numbered in the order in which the structure lists them.", "Wavevectors q are in the reciprocal axes of the conventional cell.", "The remaining notes are on the crystal's structure and ground state.", "The gap in r²SCAN is typically 20 to 30% too narrow, by our tests.", "r²SCAN can choose the wrong magnetic order, or give one to a crystal that really has none."], "caution": "Some of these results are doubtful; see the notes after them.", "values": {"conductivity_W_per_m_K": null}, "structure": {"cell": {"a": 6.911, "b": 7.283, "c": 11.048, "alpha": 105.4, "beta": 107.39, "gamma": 92.94}, "sites": [["Gd", "2i", 0.1099, 0.3487, 0.2323], ["Gd", "2i", 0.1474, 0.1226, 0.7316], ["Mo", "2i", 0.2314, 0.814, 0.1336], ["Mo", "2i", 0.2742, 0.5929, 0.6289], ["O", "2i", 0.1047, 0.0173, 0.1795], ["O", "2i", 0.1236, 0.6516, 0.2006], ["O", "2i", 0.1586, 0.7932, 0.7003], ["O", "2i", 0.1688, 0.7291, 0.9612], ["O", "2i", 0.1729, 0.5091, 0.4547], ["O", "2i", 0.2125, 0.4184, 0.7009], ["O", "2i", 0.4609, 0.3527, 0.3276], ["O", "2i", 0.5031, 0.1323, 0.7937], ["Br", "2i", 0.2422, 0.014, 0.482], ["Br", "2i", 0.31, 0.2869, 0.0207]], "relaxed_in": "r²SCAN", "starting_structure": "a calculated one from the Materials Project"}, "ground_state": {"method": "r²SCAN", "program": "dft", "energy_above_hull_meV_per_atom": 0, "magnetic_order": "ferrimagnetic", "kind_of_order_is_decided_in_this_method": false}, "notes_on_the_results": {"notes": ["The conductivity isn't settled, since at 600 K the calculated widths of its phonons are on average 10.3% of their frequencies, and we trust this perturbation theory only up to 8%. Without four-phonon scattering, whose calculated rates are unsure once they are so high, the mean width would be 6.1%. The fitted force constants give no imaginary phonon.", "The solution itself came to 0.75 W/(m K), as a mean over directions. That and the figures below may be far off, and count as no values. In our tests, crystals that were too anharmonic mostly came out at 0.4 to 0.9 times their measured conductivities, but CuI at 4 times. The force constants were fitted to the forces in 142 randomly displaced supercells, with Born charges found by perturbation theory with PBEsol+U, on the crystal as relaxed in that, with a U of 4.38 eV on Mo.", "By direction, the solution came to 0.78 W/(m K) along a, 0.61 along b and 0.75 along c, and its principal values are 0.59, 0.73 and 0.93. The lowest lies 19° from b.", "The heat capacity is 2.12 MJ/(m³ K). In displacements as large as classical thermal motion's, the cubic forces are 21% of the harmonic ones. The strongest bonds set that figure, which says little of a loosely held atom. Over all the modes, most of which carry little heat, the phonons' widths are on average 10.3% of their frequencies, and would be 6.1% without four-phonon scattering. Four-phonon collisions make 38% of the scattering of those that carry the heat.", "Half of the heat is carried by phonons below 41 cm⁻¹, and nine tenths below 751, in a spectrum that reaches 969 and whose widest gap runs from 417 to 746. Half is carried by free paths of over 1.9 nm, in modes that hold 1.3% of the heat capacity. Half is carried by phonons that are faster than 1.8 km/s, and half by those that live longer than 1.2 ps. These medians follow whichever modes still carry the heat, so more scattering can raise them.", "By frequency, in steps of 100 cm⁻¹ from zero, the shares of the heat are 74, 11, 2, 3, 1, 0, 0, 2 and 5%, with 3% above 900. By branch, counted from the lowest at each wavevector, the first 6 carry 12, 30, 7, 3, 2 and 3%, and the other 78 together 42%.", "These are the 8 modes with the largest shares of the heat on this mesh of 245 wavevectors, each with its number of equivalent wavevectors, its frequency, speed and lifetime, and their joint share: branch 2 at q = (0, 1/7, 0), ×2, 15 cm⁻¹, 3.4 km/s, 20 ps, 9.2%; branch 2 at q = (0, 1/7, −1/5), ×2, 20 cm⁻¹, 3.8 km/s, 8.0 ps, 4.6%; branch 2 at q = (0, 0, 1/5), ×2, 15 cm⁻¹, 2.3 km/s, 19 ps, 3.6%; branch 2 at q = (1/7, 0, −1/5), ×2, 20 cm⁻¹, 2.5 km/s, 7.3 ps, 1.8%; branch 2 at q = (0, 2/7, 0), ×2, 28 cm⁻¹, 3.3 km/s, 4.9 ps, 1.6%; branch 3 at q = (0, 1/7, −1/5), ×2, 31 cm⁻¹, 4.0 km/s, 2.3 ps, 1.4%; branch 1 at q = (1/7, 0, 0), ×2, 11 cm⁻¹, 1.6 km/s, 14 ps, 1.4%; branch 2 at q = (1/7, 0, 0), ×2, 17 cm⁻¹, 2.3 km/s, 5.4 ps, 1.2%. The modes nearest Γ also stand for the longer waves that the mesh misses, so their shares, and those of the lowest frequencies, depend on the mesh. The four-phonon rates are sampled at random, so the lifetime and share of a mode that is scattered mostly that way can be far off.", "It would be 33% higher without four-phonon scattering, the same with one isotope of each element, and the same by relaxation times, which treat every collision as resisting the flow. Tunnelling between modes gives 60% of it, or 0.45 W/(m K), which is left out of the shares of the heat above. Our own correction for the longest sound waves, which phono3py's mesh samples poorly, gives 6% of the conductivity. In grains of 100 nm, whose walls scatter every phonon, it is 0.72 W/(m K), or 96% as much. That includes 0.45 W/(m K) of tunnelling, which was calculated again with the walls' scattering added to the modes' widths. Of the heat in those grains, tunnelling aside, half is carried below 48 cm⁻¹ and nine tenths below 769, and the lowest three branches carry 44%. With tunnelling, the conductivity within such a grain is 0.76 W/(m K) along a, 0.60 along b and 0.71 along c. Tunnelling isn't calculated again for the mean values without four-phonon scattering and with one isotope of each element, but is held at 0.45 W/(m K).", "By the fitted force constants, the lowest optical mode at Γ is 32 cm⁻¹, moving the atoms mostly along b, with 77% of its kinetic energy on Br (73% on Br2) and 11% on O; and the lowest mode of the waves that double the cell, at q = (0, 0, 1/2), is 19 cm⁻¹, moving the atoms mostly along b, with 38% of its kinetic energy on Br (37% on Br2), 33% on Gd (26% on Gd1), 15% on Mo (11% on Mo1) and 14% on O. Under 40 cm⁻¹ the fit can be off by tens of cm⁻¹, and can hide a weak instability. A mode can be low because its atoms are heavy, so these shares needn't show which atom is held most loosely.", "At 600 K its phonons are strongly damped. Heat then also shifts their frequencies, which is left out, and can change the value by a third or more.", "A separate calculation of its harmonic spectrum, by frozen waves, found no imaginary mode at its own wavevectors.", "The remaining notes are on the crystal's structure and ground state.", "Learned potentials relaxed some other structures of this formula and put them higher, and DFT didn't calculate them, so one may still be lower.", "The magnetic order is undecided, since the lowest states are too close to rank with confidence. Its opposed Gd moments are equal, as in an antiferromagnet, and it counts as ferrimagnetic only because no symmetry relates their sites."]}, "run_times": {"this_property": ["Drawing of randomly displaced supercells: 5 s on 4 vCPUs (AMD EPYC).", "r²SCAN single point, 146 runs (spin-polarised): from 24 s (84 atoms, 4 k-points) to 2.9 min (140 atoms, 4 k-points) on 16 vCPUs, summing to 2.6 h.", "PBEsol+U single point, 2 runs (28 atoms, spin-polarised): 11 s (20 k-points) and 21 s (96 k-points) on 16 vCPUs (AMD EPYC).", "PBEsol+U relaxation (28 atoms, 20 k-points, spin-polarised, 7 steps): 27 s on 16 vCPUs (Intel Xeon).", "PBEsol+U single point with band energies, 2 runs (28 atoms, 96 k-points, spin-polarised): 36 s (bands at 52 k-points) and 78 s (bands at 109 k-points) on 16 vCPUs.", "PBEsol+U DFPT permittivity and Born charges with their ground state (28 atoms, 40 k-points, further k-points of its own for the field's response, spin-polarised): 4.1 min on 16 vCPUs (AMD EPYC).", "phono3py and FourPhonon, phonon Boltzmann transport with three-phonon scattering and randomly sampled four-phonon processes, after a fit of force constants to given forces (28 atoms, 245 three-phonon q-points): 25 min on 32 vCPUs (AMD EPYC).", "Together these used 56 vCPU-hours."]}}